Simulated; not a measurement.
{"formula": "LaEuPd4Si4", "space_group": "P4/mmm", "property": "orbital make-up of the electronic states", "method": {"name": "r²SCAN, with Löwdin's projections of the states", "program": "our DFT code", "known_error": "In our tests on 61 crystals, our DFT code and VASP agreed within 0.05 eV on a centre and 1 point on a share nine times in ten, but another choice of orbitals often changes a share by 10 to 60% of itself, and typically moves a centre by 0.1 eV, or by 0.3 for an early metal's d and 0.7 for a metal's p."}, "notes": ["Our DFT code projects the states on free atoms' orbitals, made orthogonal by Löwdin's method, and our own script averages over energy, so counts and shares are approximate.", "A shell's centre is the mean energy of the middle 80% of its filled states, over all its element's atoms, and its marks are the means around their 10% and 90% points. Its count includes its share of the bonds, so a formally empty shell has one too.", "Energies are from the Fermi level, and states are counted down to −12 eV, or −17 for La 5d, Eu 5d and Si 3p. A shell may have gaps between its marks, so its centre is a mean and needn't be a level. Weight in a distant band can pull a mark far out, and the centre too.", "Densities of states are of both spins, and are converged to about 5%, except beside narrow peaks and in dips. Those at the Fermi level are averaged over about 0.1 eV, so beside a steep edge they take in its tail.", "The rest of the states lies in shells that aren't named, such as most elements' outer s, or in no orbital, as between the atoms. Most metals' empty p shells aren't projected on, so their neighbours' counts and shares take in part of that weight.", "The d shells of La and Eu are wide enough to take in part of the neighbours' states, so their weight in the filled states and at the Fermi level can be too high.", "The f shell of La is empty in the free atom, so its count is mixed in from other states, and its weight in the filled states and at the Fermi level depends much on the projection.", "These states are calculated without spin–orbit coupling, which would split Eu 4f.", "The remaining notes are on the crystal's structure and ground state.", "r²SCAN puts Eu's filled 4f levels too high, which narrows the gap of a compound of divalent Eu or closes it, and its volume can be 5% too small. It also binds trivalent Eu too weakly, by about 0.6 eV for each Eu atom beyond its usual error, in our test against measurement.", "r²SCAN can choose the wrong magnetic order in a metal."], "structure": {"cell": {"a": 4.262, "c": 9.939}, "sites": [["La", "1a", 0, 0, 0], ["Eu", "1d", 0.5, 0.5, 0.5], ["Pd", "4i", 0, 0.5, 0.2522], ["Si", "2g", 0, 0, 0.3786], ["Si", "2h", 0.5, 0.5, 0.122]], "relaxed_in": "r²SCAN", "starting_structure": "a guess, made by putting other elements into another crystal's structure, and relaxing or resizing it with learned potentials"}, "values": {"filled_shells": {"La 5d": {"electrons_per_atom": 2.2, "centre_eV": -2.6, "lower_mark_eV": -7.7, "upper_mark_eV": -0.3}, "La 4f": {"electrons_per_atom": 0.2, "centre_eV": -2.31, "lower_mark_eV": -5.7, "upper_mark_eV": -0.2}, "Eu 5d": {"electrons_per_atom": 1.8, "centre_eV": -3.21, "lower_mark_eV": -8.8, "upper_mark_eV": -0.3}, "Eu 4f": {"electrons_per_atom": 6.7, "centre_eV": -0.4, "lower_mark_eV": -0.6, "upper_mark_eV": -0.2}, "Pd 4d": {"electrons_per_atom": 9.2, "centre_eV": -3.71, "lower_mark_eV": -5.3, "upper_mark_eV": -1.9}, "Si 3p": {"electrons_per_atom": 2.8, "centre_eV": -3.31, "lower_mark_eV": -6.3, "upper_mark_eV": -0.5}}, "states_at_the_fermi_level_per_eV_per_atom": 0.64, "mean_states_per_eV_per_atom_in_ranges_from_the_fermi_level": {"−1.5 to 0 eV": 1.04, "−0.3 to 0 eV": 1.05, "0 to 0.3 eV": 0.52, "0 to 1.5 eV": 0.37}, "shares_at_the_fermi_level_percent": {"Si 3p": 28, "Pd 4d": 23, "Eu 4f": 18, "La 5d": 12, "Eu 5d": 11, "La 4f": 1, "the rest": 8}, "states_at_the_fermi_level_per_eV_per_atom_of_its_element": {"La 5d": 0.74, "La 4f": 0.061, "Eu 5d": 0.7, "Eu 4f": 1.16, "Pd 4d": 0.36, "Si 3p": 0.44}}, "ground_state": {"method": "r²SCAN", "program": "our DFT code", "energy_above_hull_meV_per_atom": 2, "magnetic_order": "antiferromagnetic"}, "notes_on_the_results": {"notes": ["Within 1.5 eV of the Fermi level the density of states, per eV and atom and averaged over about 0.1 eV, is highest (2.55) at −0.40 eV. It stays above half of that from −0.62 to −0.23 eV. Within 1.5 eV of the Fermi level it is lowest (0.26) at the upper end of that range."]}, "run_times": {"this_property": ["Our DFT code, r²SCAN single point with density of states (20 atoms, 144 k-points, 847-point k-mesh for the density of states, spin-polarised): 3.9 min on 16 vCPUs (Intel Xeon)."]}}